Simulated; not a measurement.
{"formula": "YAg2O4", "space_group": "C2/c", "property": "effective masses", "method": {"name": "r²SCAN without spin–orbit coupling or phonons, as the bare bands' conductivity masses, averaged over each edge's carriers at 300 K", "program": "The DFT code and BoltzTraP2 26.3.1", "known_error": "We have no test on magnets or on bands as narrow as its holes', whose masses depend strongly on the functional, and whose real carriers often hop as small polarons."}, "notes": ["A carrier's mass is the harmonic mean over directions.", "The distance to the next band is the least at one k-point, among the states within 0.1 eV of the edge.", "The moments are held in their order, which a real crystal may have lost at 300 K. Another order, even of nearly the same energy, can halve or double a heavy mass.", "The remaining notes are on the crystal's structure and ground state.", "r²SCAN can choose the wrong magnetic order, or give one to a crystal that really has none."], "caution": "Some of these results are doubtful; see the notes after them.", "structure": {"cell": {"a": 8.176, "b": 10.045, "c": 5.866, "beta": 133.07}, "sites": [["Ag", "4a", 0, 0, 0], ["Ag", "4c", 0.25, 0.25, 0], ["Y", "4e", 0, 0.3751, 0.25], ["O", "8f", 0.1686, 0.1838, 0.2335], ["O", "8f", 0.1842, 0.4288, 0.0798]], "relaxed_in": "r²SCAN", "starting_structure": "a calculated one from the Open Quantum Materials Database"}, "values": {"electron_mass_mₑ": 2.2, "electron_masses_by_direction_mₑ": {"at 2° from c": 1.6, "at 2° from the normal to the bc plane": 2.3, "along b": 3.3}, "electron_density_of_states_mass_mₑ": 3.2, "effective_density_of_conduction_states_at_300_K_per_cm3": 1.4e+20, "distance_to_the_next_conduction_band_of_its_spin_eV": 0.0, "hole_mass_mₑ": 8.0, "hole_masses_by_direction_mₑ": {"at 19° from c": 4.0, "at 19° from the normal to the bc plane": 11, "along b": 27}, "hole_density_of_states_mass_mₑ": 13, "effective_density_of_valence_states_at_300_K_per_cm3": 1.2e+21, "distance_to_the_next_valence_band_of_its_spin_eV": 0.0}, "ground_state": {"method": "r²SCAN", "program": "dft", "energy_above_hull_meV_per_atom": 0, "magnetic_order": "antiferromagnetic"}, "notes_on_the_results": {"notes": ["Two bands of one spin meet at the valence top.", "The gap of these bands, 0.48 eV, is well under HSE06's, 1.62, so their edges may be other states than the real ones, or have other shapes.", "The magnetic cell is twice as large as the crystal's primitive cell. That folds the bands, so the next band can be the same one, brought from another wavevector.", "The remaining notes are on the crystal's structure and ground state.", "Without a U, the gap in r²SCAN of a compound with moments on an open d shell can be several times too narrow."]}, "run_times": {"this_property": ["r²SCAN single point with band energies, 7 runs (28 atoms, 270 k-points, spin-polarised): from 59 s (bands at 5 k-points) to 2.1 min (bands at 320 k-points) on 16 vCPUs (AMD EPYC), summing to 11 min.", "BoltzTraP2, band interpolation and Boltzmann transport (28 atoms, 14 bands, 545 irreducible k-points): 32 s on 4 vCPUs (AMD EPYC).", "Together these used 2.9 vCPU-hours."]}}